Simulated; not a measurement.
{"formula": "SnRuIrO6", "space_group": "P4_2nm", "property": "electric field gradients and quadrupole couplings", "method": {"name": "r²SCAN", "program": "dft", "known_error": "These runs use the DFT code's usual PAW data, as the ground state did."}, "notes": ["The gradients are for atoms at rest. Vzz is the tensor's principal value of largest size. A coupling is the size of eQVzz/h, for the isotope's tabulated quadrupole moment Q (Stone, IAEA, INDC(NDS)-0833, 2021). A site's number counts its element's sites in the structure's order.", "Spin–orbit coupling is left out, which can move the gradients at and beside Sn and Ir. In our tests it moved some heavy elements' by next to nothing, and Bi's in Bi₂Se₃ by over half.", "The gradients are those of the magnetic state, whose order, uneven filling of the orbitals or slight distortion can give a site a gradient or an asymmetry that the structure's symmetry forbids. Where it makes a site's atoms differ, the largest is given. An NQR line leaves out the hyperfine field of that order, which would split it.", "The remaining notes are on the crystal's structure and ground state.", "The magnetic orders were compared without spin–orbit coupling, which is strong on Ru and Ir, and can change which is lowest.", "r²SCAN can choose the wrong magnetic order, or give one to a crystal that really has none."], "caution": "Some of these results are doubtful; see the notes after them.", "structure": {"cell": {"a": 4.582, "c": 9.546}, "sites": [["Sn", "2a", 0, 0, 0], ["Ru", "2a", 0, 0, 0.3319], ["Ir", "2a", 0, 0, 0.6683], ["O", "4c", 0.1855, 0.1855, 0.4994], ["O", "4c", 0.1971, 0.1971, 0.1702], ["O", "4c", 0.1971, 0.1971, 0.8305]], "relaxed_in": "r²SCAN", "starting_structure": "a calculated one from the Alexandria database"}, "values": {"sites": {"Sn": {"Vzz_1e21_V_per_m2": 9.91, "asymmetry": 0.03}, "Ru": {"Vzz_1e21_V_per_m2": 14.9, "asymmetry": 0.02, "isotope": "101Ru", "quadrupole_coupling_size_MHz": 166, "highest_NQR_line_MHz": 49.8}, "Ir": {"Vzz_1e21_V_per_m2": -25.7, "asymmetry": 0.81, "Vzz_axis": "along c", "isotope": "191Ir", "quadrupole_coupling_size_MHz": 508, "highest_NQR_line_MHz": 280}, "O1": {"Vzz_1e21_V_per_m2": -8.82, "asymmetry": 0.33, "isotope": "17O", "quadrupole_coupling_size_MHz": 5.46, "highest_NQR_line_MHz": 1.6}, "O2": {"Vzz_1e21_V_per_m2": -7.03, "asymmetry": 0.7, "isotope": "17O", "quadrupole_coupling_size_MHz": 4.35, "highest_NQR_line_MHz": 1.21}, "O3": {"Vzz_1e21_V_per_m2": -9.7, "asymmetry": 0.4, "isotope": "17O", "quadrupole_coupling_size_MHz": 6.0, "highest_NQR_line_MHz": 1.75}}}, "ground_state": {"method": "r²SCAN", "program": "dft", "energy_above_hull_meV_per_atom": 66, "magnetic_order": "ferrimagnetic", "kind_of_order_is_decided_in_this_method": false}, "notes_on_the_results": {"notes": ["By Löwdin's projections in the DFT code, Ir's d orbitals hold 6.98 electrons, and dxy + dx²−y² − (dxz + dyz)/2 − dz² is −0.20, with z along the axis of Vzz. These counts move charge from anions to cations, so they compare only between sites with like neighbours, and to about 0.03 electron. A positive imbalance makes Vzz more positive, but uneven p orbitals, which aren't counted, often outweigh it.", "The gradient at Ir is less sure than the known error says.", "The gradient at Ir or Ru depends on how its open d shell is filled, which spin–orbit coupling, left out here, can change. In our tests on four salts of Fe with nearly degenerate d orbitals, the splittings were mostly 1.6 to 3 times too large.", "Where the asymmetry is near 1, Vzz's sign and axis say little.", "The remaining notes are on the crystal's structure and ground state.", "The magnetic order is undecided, since the lowest states are too close to rank with confidence.", "Without a U, the gap in r²SCAN of a compound with moments on an open d shell can be several times too narrow.", "We don't give the band gap with spin–orbit coupling, which is in doubt."]}, "run_times": {"this_property": ["r²SCAN single point with electric field gradients (18 atoms, 196 k-points, spin-polarised): 2.1 min on 4 vCPUs (Intel Xeon).", "r²SCAN single point (18 atoms, 196 k-points, spin-polarised): 80 s on 4 vCPUs (AMD EPYC).", "Together these used 14 vCPU-minutes."]}}